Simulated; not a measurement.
{"series": "Cu(Cp)* + H* → Cu* + CpH* (CpH is cyclopentadiene, C5H6) (Cp is cyclopentadienyl, C5H5), on the clean faces of conductors", "what_changes": "the face", "about": "These values are gathered from the members' own records, and the series may have further members that aren't given here. A pair of members is compared in the methods that have both. The methods disagree on it if two put it in opposite orders, each by more than any stated margin, and it's otherwise too close to tell if one is within that margin. Signs are counted likewise. A percentage is null where the mean size is within the margin. Agreement between methods doesn't show that they're right.", "quantities": [{"quantity": "the reaction's energy, in eV", "methods_and_checks": ["Plane-wave PAW DFT. rev-vdW-DF2 made the structures and vibrations, from starts that learned potentials proposed, and r²SCAN+rVV10, optB88-vdW and RPBE are single points on those structures. optB88-vdW is close kin to rev-vdW-DF2, so their agreement shows little, and RPBE has no dispersion, so it binds large fragments too weakly. A star marks what is adsorbed. Each fragment is alone in its cell on a clean face, where a film that grows is crowded and rough. Energies are electronic, with no zero-point energy unless they say so. Against 9 binding energies of H, O and small molecules on Ru, Rh and Ir, derived from measurements, the mean absolute error was 0.33 eV (29% of the mean size) in rev-vdW-DF2, 0.49 (43%) in r²SCAN+rVV10, 0.33 (29%) in optB88-vdW and 0.29 (25%) in RPBE. In rev-vdW-DF2, all of them were too strong. RPBE's error is mostly that of NH₃ and two alkanes, which it binds too weakly or not at all. In rev-vdW-DF2, 7 differences between them of over 0.2 eV (0.61 on average) were 25% off, and 100% had the right sign. So rev-vdW-DF2 missed our pass mark (0.2 eV and 25%, with differences under 50% off and 85% right in sign). Trends between faces are barely tested. No measured case had a halogen, a precursor or a large ligand, or was on Mo or a compound. In all 26 whole reactions that were checked against tabulated enthalpies (of metal halides, carbonyls and RuO₄), all four methods put the way from the gaseous precursor to the film too far uphill, by a mean 1.6 to 1.9 eV a molecule (47% to 57% of the mean size). Their spread doesn't show this error, and how it's shared among the steps is unknown."], "members": [{"member": "Cu(111)", "rev-vdW-DF2": 0.57, "r²SCAN+rVV10": 0.73, "optB88-vdW": 0.54, "RPBE": 1.02}, {"member": "η₂-CuAl(001)", "rev-vdW-DF2": -0.15, "r²SCAN+rVV10": 0.16, "optB88-vdW": -0.23, "RPBE": 0.08}, {"member": "θ-CuAl₂(001)", "note": "Cu* moves distant atoms of the slab by up to 0.63 Å, so its energy may include a change of the face itself.", "rev-vdW-DF2": -0.35, "r²SCAN+rVV10": -0.49, "optB88-vdW": -0.35, "RPBE": 0.01}, {"member": "θ-CuAl₂(101)", "rev-vdW-DF2": 0.46, "r²SCAN+rVV10": 0.62, "optB88-vdW": 0.44, "RPBE": 0.44}], "agreement": {"margin": 0.05, "all methods but RPBE": {"on_each_member's_sign": {"agree": 3, "disagree": 1}, "on_each_pair's_order": {"agree": 6, "disagree": 0}}, "all methods": {"on_each_member's_sign": {"agree": 2, "disagree": 1, "too_close_to_tell": 1}, "on_each_pair's_order": {"agree": 6, "disagree": 0}}, "r²SCAN+rVV10 against rev-vdW-DF2": {"on_each_member's_sign": {"agree": 3, "disagree": 1}, "on_each_pair's_order": {"agree": 6, "disagree": 0}, "mean_difference": 0.122, "mean_absolute_difference_as_percent_of_the_mean_size": 50.3, "mean_absolute_difference_in_changes_between_members_as_percent_of_their_mean_size": 40.1}, "optB88-vdW against rev-vdW-DF2": {"on_each_member's_sign": {"agree": 4, "disagree": 0}, "on_each_pair's_order": {"agree": 6, "disagree": 0}, "mean_difference": -0.0325, "mean_absolute_difference_as_percent_of_the_mean_size": 8.5, "mean_absolute_difference_in_changes_between_members_as_percent_of_their_mean_size": 7.4}, "RPBE against rev-vdW-DF2": {"on_each_member's_sign": {"agree": 2, "disagree": 1, "too_close_to_tell": 1}, "on_each_pair's_order": {"agree": 6, "disagree": 0}, "mean_difference": 0.255, "mean_absolute_difference_as_percent_of_the_mean_size": 69.3, "mean_absolute_difference_in_changes_between_members_as_percent_of_their_mean_size": 45.7}}}, {"quantity": "the barrier, as the rise from the reactants to the highest of them, the top and the products, in eV", "methods_and_checks": ["Plane-wave PAW DFT. rev-vdW-DF2 made the structures and vibrations, from starts that learned potentials proposed, and r²SCAN+rVV10, optB88-vdW and RPBE are single points on those structures. optB88-vdW is close kin to rev-vdW-DF2, so their agreement shows little, and RPBE has no dispersion, so it binds large fragments too weakly. A star marks what is adsorbed. Each fragment is alone in its cell on a clean face, where a film that grows is crowded and rough. Energies are electronic, with no zero-point energy unless they say so. Against 15 barriers of small molecules on Ru, Rh, Ir and NiAl, derived from measurements (three are those of functionals that match molecular beams, one of them RPBE), the mean absolute error was 0.41 eV (46% of the mean size) in rev-vdW-DF2, 0.50 (55%) in r²SCAN+rVV10, 0.35 (39%) in optB88-vdW and 0.16 (18%) in RPBE. On average rev-vdW-DF2 put the 7 from the gas 0.56 eV (77%) too low, the 5 splittings on the surface 0.29 eV (31%) too low and the 3 recombinations 0.28 eV (22%) too high. In rev-vdW-DF2, 29 differences between them of over 0.2 eV (0.87 on average) were 58% off, and 86% had the right sign. So rev-vdW-DF2 missed our pass mark (0.2 eV and 25%, with differences under 50% off and 85% right in sign). RPBE met it. Trends between faces are barely tested. No measured case had a halogen, a precursor or a large ligand, or was on Mo or a silicide. In all 26 whole reactions that were checked against tabulated enthalpies (of metal halides, carbonyls and RuO₄), all four methods put the way from the gaseous precursor to the film too far uphill, by a mean 1.6 to 1.9 eV a molecule (47% to 57% of the mean size). Their spread doesn't show this error, and how it's shared among the steps is unknown."], "members": [{"member": "Cu(111)", "note": "On the lowest proposed path DFT couldn't converge this step's saddle, so the barrier is only an estimate, which may be too high or too low.", "rev-vdW-DF2": 1.26, "r²SCAN+rVV10": 1.39, "optB88-vdW": 1.29, "RPBE": 1.87}, {"member": "η₂-CuAl(001)", "rev-vdW-DF2": 1.24, "r²SCAN+rVV10": 1.34, "optB88-vdW": 1.27, "RPBE": 1.45}, {"member": "θ-CuAl₂(001)", "note": "Cu* moves distant atoms of the slab by up to 0.63 Å, so its energy may include a change of the face itself. ", "rev-vdW-DF2": 0.84, "r²SCAN+rVV10": 0.88, "optB88-vdW": 0.94, "RPBE": 1.08}, {"member": "θ-CuAl₂(101)", "rev-vdW-DF2": 0.95, "r²SCAN+rVV10": 1.16, "optB88-vdW": 0.97, "RPBE": 0.83}], "agreement": {"margin": 0.05, "all methods but RPBE": {"on_each_member's_sign": {"agree": 4, "disagree": 0}, "on_each_pair's_order": {"agree": 4, "disagree": 0, "too_close_to_tell": 2}}, "all methods": {"on_each_member's_sign": {"agree": 4, "disagree": 0}, "on_each_pair's_order": {"agree": 4, "disagree": 1, "too_close_to_tell": 1}}, "r²SCAN+rVV10 against rev-vdW-DF2": {"on_each_member's_sign": {"agree": 4, "disagree": 0}, "on_each_pair's_order": {"agree": 5, "disagree": 0, "too_close_to_tell": 1}, "mean_difference": 0.12, "mean_absolute_difference_as_percent_of_the_mean_size": 11.2, "mean_absolute_difference_in_changes_between_members_as_percent_of_their_mean_size": 34.8}, "optB88-vdW against rev-vdW-DF2": {"on_each_member's_sign": {"agree": 4, "disagree": 0}, "on_each_pair's_order": {"agree": 4, "disagree": 0, "too_close_to_tell": 2}, "mean_difference": 0.045, "mean_absolute_difference_as_percent_of_the_mean_size": 4.2, "mean_absolute_difference_in_changes_between_members_as_percent_of_their_mean_size": 15.5}, "RPBE against rev-vdW-DF2": {"on_each_member's_sign": {"agree": 4, "disagree": 0}, "on_each_pair's_order": {"agree": 4, "disagree": 1, "too_close_to_tell": 1}, "mean_difference": 0.235, "mean_absolute_difference_as_percent_of_the_mean_size": 27.5, "mean_absolute_difference_in_changes_between_members_as_percent_of_their_mean_size": 143.2}}}]}